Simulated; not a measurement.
{"formula": "La2MgSnO6", "space_group": "R-3", "property": "Seebeck coefficient against doping and temperature", "of": {"carriers": "electrons"}, "method": {"name": "Boltzmann equation at a constant relaxation time, on r²SCAN's bands with spin–orbit coupling", "program": "The DFT code and BoltzTraP2 26.3.1", "known_error": "In our only tests with gaps over 1 eV in r²SCAN, on three oxides and TiCoSb, whose gaps reach 2.2 eV, it fell short of all 14 measured coefficients, typically by a third."}, "notes": ["BoltzTraP2 interpolated the bands from 326 k-points that symmetry leaves distinct, and misses further points near the edges by about 2 meV.", "Each mass is that of one parabolic band with as many electrons and the same conductivity or Seebeck coefficient.", "The values without an axis are for grains of all orientations side by side.", "While one sign of carrier conducts, the coefficient depends on how the relaxation time changes with energy, and not on its length. The second set of values has scattering in proportion to the density of states, which in doped crystals missed measurements by more, nearly always falling short, and sometimes had the wrong sign.", "Doping only moves the Fermi level in the static crystal's bands, which is crude at 10²¹ per cm³. Phonon drag and polarons are left out, and whether the crystal can be so doped or so heated isn't calculated.", "The remaining notes are on the crystal's structure and ground state.", "The gap in r²SCAN is typically 20 to 30% too narrow, by our tests."], "caution": "Some of these results are doubtful; see the notes after them.", "values": {"net_doping_per_cm3": [1e+18, 1e+19, 1e+20, 1e+21], "seebeck_coefficient_microvolt_per_K": {"300 K": [-592, -397, -222, -102], "600 K": [-782, -584, -388, -210], "900 K": [-865, -667, -469, -276]}, "seebeck_coefficient_with_scattering_by_density_of_states_microvolt_per_K": {"300 K": [-477, -281, -107, 5], "600 K": [-663, -464, -269, -90], "900 K": [-761, -563, -365, -171]}, "seebeck_coefficient_by_axis_microvolt_per_K": {"a": {"300 K": [-580, -384, -212, -102], "600 K": [-775, -577, -382, -205], "900 K": [-860, -662, -464, -271]}, "c": {"300 K": [-612, -417, -236, -101], "600 K": [-790, -592, -396, -216], "900 K": [-872, -673, -475, -281]}}, "conductivity_over_relaxation_time_1e18_per_ohm_m_s": {"300 K": [0.013, 0.13, 1.1, 6.5], "600 K": [0.0037, 0.037, 0.36, 2.9], "900 K": [0.0016, 0.016, 0.16, 1.5]}, "conductivity_over_relaxation_time_by_axis_1e18_per_ohm_m_s": {"a": {"300 K": [0.012, 0.12, 1.0, 5.5], "600 K": [0.0032, 0.032, 0.31, 2.4], "900 K": [0.0014, 0.014, 0.14, 1.2]}, "c": {"300 K": [0.015, 0.15, 1.4, 8.6], "600 K": [0.0048, 0.048, 0.47, 3.8], "900 K": [0.0022, 0.022, 0.22, 2.0]}}, "fermi_level_above_the_conduction_band_bottom_eV": {"300 K": [-0.11, -0.05, 0.02, 0.1], "600 K": [-0.34, -0.22, -0.1, 0.02], "900 K": [-0.61, -0.44, -0.26, -0.08]}, "conductivity_mass_in_electron_masses": {"300 K": [2.1, 2.2, 2.5, 4.3], "600 K": [7.6, 7.6, 7.8, 9.7], "900 K": [17, 17, 17, 19]}, "seebeck_mass_in_electron_masses": {"300 K": [2.2, 2.2, 2.5, 3.7], "600 K": [4.7, 4.7, 4.7, 5.2], "900 K": [5.9, 5.9, 5.9, 6.0]}, "highest_power_factor_over_relaxation_time_1e10_W_per_m_K2_s": {"300 K": 7.2, "600 K": 13, "900 K": 11}, "doping_at_that_power_factor_per_cm3": {"300 K": 4e+20, "600 K": 1e+21, "900 K": 1e+21}, "seebeck_coefficient_at_that_power_factor_microvolt_per_K": {"300 K": -136, "600 K": -210, "900 K": -276}, "gap_of_these_bands_eV": 4.99}, "structure": {"cell": {"a": 5.707, "c": 13.712}, "sites": [["La", "6c", 0, 0, 0.2501], ["Mg", "3a", 0, 0, 0], ["Sn", "3b", 0, 0, 0.5], ["O", "18f", 0.0026, 0.419, 0.2504]], "relaxed_in": "r²SCAN", "starting_structure": "a calculated one from the Alexandria database"}, "ground_state": {"method": "r²SCAN", "program": "dft", "energy_above_hull_meV_per_atom": 15, "magnetic_order": "none"}, "notes_on_the_results": {"notes": ["The bands have a gap of 4.99 eV, against a gap of 4.99 eV without spin–orbit coupling. r²SCAN puts empty f bands too low and filled ones too high, so these results would be unreliable if the narrow f bands of La lay near a band edge, which this calculation doesn't tell.", "Within 0.3 eV of their bottom, the conduction bands have minima at Γ (one valley), at Γ (one valley, 0.06 eV higher), at Γ (one valley, 0.13 eV higher) and at Γ (one valley, 0.16 eV higher).", "The highest power factor is sought among the dopings of 10¹⁷ to 10²¹ per cm³ that give the coefficient the carriers' own sign, and leave the Fermi level within 0.5 eV of the gap. At 600 and 900 K it is still rising at one of those limits.", "The remaining notes are on the crystal's structure and ground state.", "The crystal lies 15 meV per atom above another structure of this formula, one from the Materials Project in space group P2_1/c."]}, "run_times": {"this_property": ["r²SCAN+SOC single point with band energies, 3 runs (10 atoms, 4×4×4 k-mesh): from 8 s (bands at 14 k-points) to 21 s (bands at 292 k-points) on 16 vCPUs (Intel Xeon), summing to 40 s.", "BoltzTraP2, band interpolation and Boltzmann transport (10 atoms, 20 bands, 326 irreducible k-points): 14 s on 4 vCPUs (AMD EPYC).", "BoltzTraP2, band interpolation and search for valleys (10 atoms, 20 bands, 326 irreducible k-points): 5 s on 4 vCPUs (AMD EPYC).", "Together these used 12 vCPU-minutes."]}}